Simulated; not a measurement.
{"step": "MoH2Cp2* → MoH2(cyclo[CCHCHCHCH])(Cp)* + H*", "covered_by": "(Cp)*, 5 in the cell, or 3.0 a nm²", "abbreviations": {"Cp": "cyclopentadienyl, C5H5"}, "face": "tetragonal MoSi₂(112)", "about": "Part of a network of reactions for the thermal atomic layer deposition of MoSi2 on itself. The slab was cut from the crystal at rev-vdW-DF2's lattice (a = 3.215, c = 7.867 Å), and is 8.3 Å thick, with its lowest 57% of atoms held and Si outermost. In rev-vdW-DF2 it had the lowest surface energy of 19 endings of 9 low-index faces that aren't polar, each in its smallest cell, at chemical potentials midway between those of the film's equilibria with its two neighbouring solids. In rev-vdW-DF2's tests of this slab with Cl, CO and an adatom, a finer k-mesh than the energies' moved an energy of adsorption by up to 0.02 eV (1.8%), a wider cell (where the site was the same) by 0.03 eV (2.3%), and more held layers by 0.09 eV (7.4%), where the percentages are of those energies' mean size. Its outer atoms shift off their symmetric places, in patterns that lie within 0.02 eV a cell of one another. The film is taken to be this form of the crystal, though it may grow in another, or be amorphous.", "method": "Plane-wave PAW DFT in our DFT code. rev-vdW-DF2 made the structures and vibrations, from starts that learned potentials proposed, and r²SCAN+rVV10, optB88-vdW and RPBE are single points on those structures. optB88-vdW is close kin to rev-vdW-DF2, so their agreement shows little. RPBE has no dispersion, so it binds large fragments too weakly, to the slab and to each other. A star marks what is adsorbed. Energies are electronic, with no zero-point energy unless they say so. PET-MAD ran with D3 dispersion. The slab is Mo32Si80, with its lowest 64 atoms held, in a cell of 1.65 nm² by 27.5 Å, with a dipole correction. Its k-mesh is 2×2 shifted for structures and 2×2 shifted for energies, which are extrapolated from a Gaussian smearing of 0.2 eV. Each energy had a search for lower electronic states. rev-vdW-DF2's also tested for a magnet, and the other methods have spin only where it found one. In a bond or a structure the slab's atoms are marked (s) and the layer's (l), and z is from the slab's highest atom under the layer alone. Atoms count as bonded within 1.22 times the sum of their covalent radii plus 0.1 Å, and hollows of different stacking aren't told apart. Wavenumbers are with the slab held still, so by the reduced mass the stretch of a bond to one of its atoms is too low, by up to about half where that atom is much the lighter. The layer is held still too, so the stretch of a heavy atom's bond to one of its light atoms can be several times too low. The layer's copies are spectators, and whatever the equation names is added to them. Every structure has that same count, which stay whole on the slab but are arranged anew, and its energy is taken against the layer alone, as its own search arranged it, which needn't be the lowest way. What is added can squeeze the spectators into the rest of a small cell, which can cost more than on a wide face at this coverage. Only a metal atom that is added, bare or in a complex, may bond to spectators, and not if one of its ligands is their like. Any other bond to one counts as another species, and so as another step. Whether such a layer would form, or last at a process's temperature, isn't tested here. Each reactant and product is at its lowest found, in a cell of its own with the whole layer. But MoH2Cp2* was sought by landing the free molecule, so a lower form may lie behind a barrier. A path may pass through such a form, and the values still count from the given one.", "the_layer_alone_in_rev-vdW-DF2": {"copies_by_their_bonds": {"C to 1 Si": 5}}, "search": "The learned potential PET-MAD began 18 scans and 40 guesses with the bonds half made, tried tops in 144 further arrangements of the spectators, and refined the lowest. DFT tried 2 of its lowest paths, and a lower one may exist. Moves between sites, of the spectators too, are taken to be faster than the step.", "known_errors": ["Against 15 barriers of small molecules on Ru, Rh, Ir and NiAl, derived from measurements (three are those of functionals that match molecular beams, one of them RPBE), the mean absolute error was 0.41 eV (46% of the mean size) in rev-vdW-DF2, 0.50 (55%) in r²SCAN+rVV10, 0.35 (39%) in optB88-vdW and 0.16 (18%) in RPBE. On average rev-vdW-DF2 put the 7 from the gas 0.56 eV (77%) too low, the 5 splittings on the surface 0.29 eV (31%) too low and the 3 recombinations 0.28 eV (22%) too high. In rev-vdW-DF2, 29 differences between them of over 0.2 eV (0.87 on average) were 58% off, and 86% had the right sign. So rev-vdW-DF2 missed our pass mark (0.2 eV and 25%, with differences under 50% off and 85% right in sign). RPBE met it. Trends between faces are barely tested. No measured case had a halogen, a precursor or a large ligand, or was on Mo or a silicide.", "In all 26 whole reactions that were checked against tabulated enthalpies (of metal halides, carbonyls and RuO₄), all four methods put the way from the gaseous precursor to the film too far uphill, by a mean 1.6 to 1.9 eV a molecule (47% to 57% of the mean size). Their spread doesn't show this error, and how it's shared among the steps is unknown.", "That check is of clean faces. Among spectators only two values were checked, water's binding among O on Ru and CO's barrier to burning among O on Rh (with 0.44 of a layer, against the measured 0.5), and the mean absolute error was 0.18 eV (20% of the mean size) in rev-vdW-DF2, 0.33 (37%) in r²SCAN+rVV10, 0.18 (21%) in optB88-vdW and 0.27 (30%) in RPBE. These are too few for a pass.", "A lower arrangement may exist. A fragment that is no step's reactant has seldom had such a start.", "Of 161 random states and tops on covered faces, a search twice as long from another seed found one lower by over 0.1 eV for 29 (18%), by 1.12 eV at most, and only a higher one for 25. It found one for 1 of the 2 that had none.", "In 14 random cases with no spin in the narrower cells, VASP's r²SCAN+rVV10 gave the saddles' heights over their two ends within 0.008 eV of this program's on average (1.0% of their mean size), and 0.04 eV at worst."], "outcome": "The top is a saddle that was converged on DFT's forces, with a negative curvature along its mode. DFT relaxations from its two sides gave the structures before and after it. Those could stop at 0.05 eV/Å, so either may be a shelf and no true minimum.", "top_above_the_reactants_eV": {"covered": {"rev-vdW-DF2": 1.25, "r²SCAN+rVV10": 1.24, "optB88-vdW": 1.42, "RPBE": 1.6, "range": "0.36 eV, 26% of their mean size (0.18 eV without RPBE)"}, "clean": {"rev-vdW-DF2": 1.29, "r²SCAN+rVV10": 1.29, "optB88-vdW": 1.3, "RPBE": 1.61}}, "top_above_the_free_molecule_eV": {"covered": {"rev-vdW-DF2": 0.35, "r²SCAN+rVV10": 0.16, "optB88-vdW": 0.24, "RPBE": 2.91, "range": "2.75 eV, 301% of their mean size (0.19 eV without RPBE)", "signs": "agree"}, "clean": {"rev-vdW-DF2": -0.05, "r²SCAN+rVV10": -0.16, "optB88-vdW": -0.1, "RPBE": 1.51}}, "rise_of_the_top_from_the_clean_face_eV": {"rev-vdW-DF2": 0.4, "r²SCAN+rVV10": 0.32, "optB88-vdW": 0.35, "RPBE": 1.4, "range": "1.08 eV, 175% of their mean size (0.08 eV without RPBE)", "signs": "agree"}, "rates": {"about": "By transition-state theory, at kT/h over the highest in free energy of the top and the two sides, with no tunnelling, diffusion or count of equivalent paths. Where two fragments meet, a constant is per site, and is to be multiplied by both coverages. The adsorbate's atoms vibrate harmonically on a rigid slab, with imaginary modes and those under 50 cm⁻¹ raised to that, which understates the entropy of what is loosely bound. They leave out the layer's own vibrations and the entropy of its arrangements. The products apart have no energy here, so no rise to them is counted.", "°C": [200, 300, 400], "forward": {"rev-vdW-DF2_zero_point_change_to_the_top_eV": -0.1, "rev-vdW-DF2_prefactor_over_the_top_at_300_°C_per_s": "1.5e+12", "log10_rate_constant_per_s": {"rev-vdW-DF2": [-0.1, 2.1, 3.6], "r²SCAN+rVV10": [0.0, 2.2, 3.7], "optB88-vdW": [-1.8, 0.7, 2.4], "RPBE": [-3.8, -1.0, 1.0], "range": [3.8, 3.2, 2.7], "range_without_RPBE": [1.8, 1.5, 1.3]}}, "from_the_gas": {"about": "Of an ideal gas that is trapped at every collision, and then either leaves or takes this step, on 15 sites a nm². It assumes a free way to where the path begins, which may be a ready hole in the layer, so the real chance may be orders of magnitude lower.", "collisions_per_site_and_s_at_10_Pa": [5300.0, 4900.0, 4500.0], "log10_chance_per_collision_if_the_way_in_is_free": {"rev-vdW-DF2": [-9.4, -8.7, -8.2], "r²SCAN+rVV10": [-7.2, -7.0, -6.7], "optB88-vdW": [-8.1, -7.7, -7.4], "RPBE": [-36.6, -31.2, -27.3], "range": [29.4, 24.2, 20.6], "range_without_RPBE": [2.2, 1.7, 1.5]}}}, "in_rev-vdW-DF2": {"apart": {"MoH2Cp2*": "H to 1 Si"}, "along_the_path": {"before": {"eV_against_the_top_on_the_structures_mesh": -1.29, "parting_C18–H19_Å": 1.09, "bonded": "H to 1 Si"}, "top": {"eV_against_the_top_on_the_structures_mesh": 0.0, "parting_C18–H19_Å": 1.26, "bonded": "Mo to 1 Si; C to 1 Mo; H to 1 Mo"}, "after": {"eV_against_the_top_on_the_structures_mesh": -0.46, "parting_C18–H19_Å": 2.12, "bonded": "Mo to 1 Si; C to 1 Mo and 1 Si; H to 1 Mo and 1 Si"}}, "at_the_top": {"bonds_to_the_slab_Å": {"Mo1–Si(s)": [2.71], "C18–Mo(s)": [2.53], "H19–Mo(s)": [1.87]}, "own_bonds_Å": {"Mo1–C2": 2.34, "Mo1–C4": 2.32, "C2–C4": 1.42, "Mo1–C6": 2.29, "C4–C6": 1.43, "Mo1–C8": 2.33, "C6–C8": 1.43, "Mo1–C10": 2.34, "C2–C10": 1.43, "C8–C10": 1.42, "Mo1–C12": 2.27, "Mo1–C14": 2.32, "C12–C14": 1.43, "Mo1–C16": 2.32, "C14–C16": 1.41, "Mo1–C18": 2.31, "C16–C18": 1.45, "C18–H19": 1.26, "Mo1–C20": 2.27, "C12–C20": 1.43, "C18–C20": 1.45, "Mo1–H22": 1.73, "Mo1–H23": 1.69}, "bader_charge_e": 0.08, "bader_charges_e": {"Mo1": 1.24, "C2": -0.12, "C4": -0.11, "C6": -0.15, "C8": -0.12, "C10": -0.13, "C12": -0.13, "C14": -0.11, "C16": -0.11, "C18": -0.3, "C20": -0.14}, "work_function_eV": {"the_layer_alone": 4.54, "with_it": 3.55}, "wavenumbers_cm-1": "155i 56 66 77 90 110 144 170 203 321 334 354 373 385 414 473 581 589 597 603 614 634 736 790 807 825 827 829 832 839 841 845 875 892 913 918 936 945 993 1006 1021 1046 1046 1053 1059 1116 1170 1183 1244 1279 1347 1350 1366 1384 1397 1408 1422 1535 1734 1839 3102 3116 3127 3131 3139 3139 3141 3164 3177", "to_the_nearest_spectators_Å": ["H17–H(l) 2.04", "H7–H(l) 2.04", "H9–C(l) 2.26"], "structure_Å": "Mo1 0.00 0.00 2.61; C2 1.10 -0.93 4.45; H3 0.62 -1.67 5.08; C4 1.86 -1.21 3.28; H5 2.07 -2.20 2.86; C6 2.29 0.05 2.74; H7 2.89 0.16 1.84; C8 1.81 1.09 3.60; H9 1.98 2.16 3.48; C10 1.07 0.48 4.63; H11 0.55 1.01 5.44; C12 -1.90 -0.73 3.63; H13 -1.86 -1.27 4.57; C14 -2.03 0.69 3.49; H15 -2.09 1.43 4.29; C16 -2.04 0.98 2.11; H17 -2.13 1.96 1.65; C18 -1.92 -0.24 1.35; H19 -2.78 -0.26 0.43; C20 -1.83 -1.31 2.33; H21 -1.76 -2.37 2.13; H22 0.18 1.48 1.74; H23 0.39 -1.20 1.49; Si(s) 0.18 0.64 -0.02; Mo(s) -1.84 -0.55 -1.16; H(l) -3.90 2.92 1.95; H(l) 4.78 0.90 2.02; C(l) 1.65 4.17 2.51"}}, "notes": ["MoH2Cp2* is bound differently on the clean face (Mo to 1 Si; H to 1 Si), so the two faces' values are of unlike states.", "In RPBE the reactant lies above the free molecule at this structure, so barriers and rates from that state mean little there."], "doubts": ["Some of these results are doubtful; see the notes after them."], "notes_on_the_results": {"doubts": ["In rev-vdW-DF2 1 of 4 starts of MoH2Cp2* on the clean face didn't stay as they were. The lowest of those became MoHCp2* + H*, 0.60 eV below the given state, which may be short-lived.", "The clean face's top moves an atom of the slab by 0.78 Å, so it doesn't simply lie on the face as that was cut."]}, "run_times": ["a search for a fragment's layers with the learned potential PET-MAD (212 atoms): 7,600 s on 16 vCPUs (AMD EPYC).", "anneals by molecular dynamics, and relaxations with a learned potential, and not DFT (162 atoms): 131 s on one shared H100.", "relaxations with a learned potential, and not DFT (162 atoms): 3 s on one shared H100.", "rev-vdW-DF2 relaxation of a slab in our DFT code, 5 runs (162 atoms): 283 to 548 s each on 16 vCPUs (AMD EPYC).", "rev-vdW-DF2 single point on a slab in our DFT code, with a search for lower electronic states, 3 runs (162 to 185 atoms): 34 to 1,001 s each on 16 vCPUs (AMD EPYC, Intel Xeon).", "a search for a fragment's poses with the learned potential PET-MAD (135 atoms): 1,533 s on 16 vCPUs (AMD EPYC).", "a search for a step's saddles with the learned potential PET-MAD, 2 runs (135 to 185 atoms): 2,318 to 5,748 s each on 16 vCPUs (AMD EPYC, Intel Xeon).", "a search for a fragment's poses among spectators with the learned potential PET-MAD (185 atoms): 2,277 s on 16 vCPUs (AMD EPYC).", "rev-vdW-DF2 search for a saddle and its ends in our DFT code, with the learned potential PET-MAD choosing the steps (185 atoms): 2,124 s on 16 vCPUs (Intel Xeon).", "r²SCAN+rVV10 single point on a slab in our DFT code, with a search for lower electronic states, 2 runs (162 to 185 atoms): 139 to 206 s each on 16 vCPUs (AMD EPYC, Intel Xeon).", "optB88-vdW single point on a slab in our DFT code, with a search for lower electronic states, 2 runs (162 to 185 atoms): 52 to 67 s each on 16 vCPUs (AMD EPYC).", "RPBE single point on a slab in our DFT code, with a search for lower electronic states, 2 runs (162 to 185 atoms): 33 to 49 s each on 16 vCPUs (AMD EPYC).", "rev-vdW-DF2 force constants of an adsorbate by finite differences in our DFT code, 4 runs (185 atoms): 593 to 894 s each on 16 vCPUs (AMD EPYC)."]}